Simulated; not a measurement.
{"formula": "Ni2Pd8Cu", "space_group": "C2/m", "property": "orbital make-up of the electronic states", "method": {"name": "r²SCAN, with Löwdin's projections of the states", "program": "our DFT code", "known_error": "In our tests on 61 crystals, our DFT code and VASP agreed within 0.05 eV on a centre and 1 point on a share nine times in ten, but another choice of orbitals often changes a share by 10 to 60% of itself, and typically moves a centre by 0.1 eV, or by 0.3 for an early metal's d and 0.7 for a metal's p."}, "notes": ["Our DFT code projects the states on free atoms' orbitals, made orthogonal by Löwdin's method, and our own script averages over energy, so counts and shares are approximate.", "A shell's centre is the mean energy of the middle 80% of its filled states, over all its element's atoms, and its marks are the means around their 10% and 90% points. Its count includes its share of the bonds, so a formally empty shell has one too.", "Energies are from the Fermi level, and states are counted down to −12 eV. A shell may have gaps between its marks, so its centre is a mean and needn't be a level. Weight in a distant band can pull a mark far out, and the centre too.", "Densities of states are of both spins, and are converged to about 5%, except beside narrow peaks and in dips. Those at the Fermi level are averaged over about 0.1 eV, so beside a steep edge they take in its tail.", "The rest of the states lies in shells that aren't named, such as most elements' outer s, or in no orbital, as between the atoms. Most metals' empty p shells aren't projected on, so their neighbours' counts and shares take in part of that weight.", "The remaining notes are on the crystal's structure and ground state.", "r²SCAN can give a metal moments that are too large, or that the real one lacks, and can choose the wrong order."], "structure": {"cell": {"a": 13.719, "b": 3.865, "c": 6.075, "beta": 106.4}, "sites": [["Ni", "4i", 0.2729, 0, 0.3611], ["Pd", "4i", 0.0968, 0, 0.4594], ["Pd", "4i", 0.181, 0, 0.9197], ["Pd", "4i", 0.3575, 0, 0.8016], ["Pd", "4i", 0.4543, 0, 0.2674], ["Cu", "2a", 0, 0, 0]], "relaxed_in": "r²SCAN", "starting_structure": "a calculated one from the Alexandria database"}, "values": {"filled_shells": {"Ni 3d": {"electrons_per_atom": 8.6, "centre_eV": -2.31, "lower_mark_eV": -4.3, "upper_mark_eV": -0.7}, "Pd 4d": {"electrons_per_atom": 9.3, "centre_eV": -2.73, "lower_mark_eV": -4.8, "upper_mark_eV": -0.7}, "Cu 3d": {"electrons_per_atom": 9.8, "centre_eV": -2.03, "lower_mark_eV": -3.6, "upper_mark_eV": -0.8}}, "states_at_the_fermi_level_per_eV_per_atom": 0.72, "mean_states_per_eV_per_atom_in_ranges_from_the_fermi_level": {"−1.5 to 0 eV": 1.76, "−0.3 to 0 eV": 1.02, "0 to 0.3 eV": 0.72, "0 to 1.5 eV": 0.48}, "shares_at_the_fermi_level_percent": {"Pd 4d": 67, "Ni 3d": 18, "Cu 3d": 3, "the rest": 12}, "states_at_the_fermi_level_per_eV_per_atom_of_its_element": {"Ni 3d": 0.71, "Pd 4d": 0.67, "Cu 3d": 0.22}}, "ground_state": {"method": "r²SCAN", "program": "our DFT code", "energy_above_hull_meV_per_atom": 20, "magnetic_order": "ferromagnetic"}, "notes_on_the_results": {"notes": ["Within 1.5 eV of the Fermi level the density of states, per eV and atom and averaged over about 0.1 eV, is highest (2.14) at −1.35 eV. Within 1.5 eV of the Fermi level it is lowest (0.25) at the upper end of that range."]}, "run_times": {"this_property": ["Our DFT code, r²SCAN single point with density of states (11 atoms, 600 k-points, 3,564-point k-mesh for the density of states, spin-polarised): 3.7 min on 16 vCPUs (AMD EPYC)."]}}